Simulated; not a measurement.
{"formula": "K2Pt3US6", "space_group": "Fmmm", "property": "electric field gradients and quadrupole couplings", "method": {"name": "r²SCAN", "program": "dft", "known_error": "In our tests on 74 crystals, none a known magnet or with a U, 83 quadrupole couplings lay typically 10% from the measured ones, but small ones can be far off, and in four salts with nearly degenerate d orbitals Fe's Mössbauer splittings were mostly 1.6 to 3 times too large."}, "notes": ["The gradients are for atoms at rest. Vzz is the tensor's principal value of largest size. A coupling is the size of eQVzz/h, for the isotope's tabulated quadrupole moment Q (Stone, IAEA, INDC(NDS)-0833, 2021). A site's number counts its element's sites in the structure's order.", "Spin–orbit coupling is left out, which can move the gradients at and beside Pt and U. In our tests it moved some heavy elements' by next to nothing, and Bi's in Bi₂Se₃ by over half.", "The gradients are those of the magnetic state, whose order, uneven filling of the orbitals or slight distortion can give a site a gradient or an asymmetry that the structure's symmetry forbids. Where it makes a site's atoms differ, the largest is given. An NQR line leaves out the hyperfine field of that order, which would split it.", "The remaining notes are on the crystal's structure and ground state.", "A partly filled 5f shell has several states in r²SCAN, and a calculation can end in one that is up to 0.1 eV per atom above the lowest, with another gap and another ranking of the magnetic orders.", "The ground state's moments on uranium are the spins alone, without the orbital moments that spin–orbit coupling brings. The real moments on uranium, and their order, may be quite different, or they may vanish.", "r²SCAN puts the filled 5f levels of uranium too high and the empty ones too low, so the real gap may be much wider than r²SCAN's.", "r²SCAN can choose the wrong magnetic order, or give one to a crystal that really has none."], "caution": "Some of these results are doubtful; see the notes after them.", "structure": {"cell": {"a": 9.792, "b": 14.142, "c": 16.892}, "sites": [["K", "8f", 0.25, 0.25, 0.25], ["K", "8h", 0, 0.1823, 0], ["Pt", "8g", 0.3266, 0, 0], ["Pt", "16n", 0.163, 0, 0.1608], ["U", "8i", 0, 0, 0.3329], ["S", "16m", 0, 0.1138, 0.1997], ["S", "32p", 0.1945, 0.1139, 0.3994]], "relaxed_in": "r²SCAN", "starting_structure": "a guess, made by putting other elements into another crystal's structure, and relaxing or resizing it with learned potentials"}, "values": {"sites": {"K1": {"Vzz_1e21_V_per_m2": -0.2, "asymmetry": 0.42, "Vzz_axis": "along c", "isotope": "39K", "quadrupole_coupling_size_MHz": 0.293, "highest_NQR_line_MHz": 0.151}, "K2": {"Vzz_1e21_V_per_m2": 1.11, "asymmetry": 0.11, "Vzz_axis": "along b", "isotope": "39K", "quadrupole_coupling_size_MHz": 1.62, "highest_NQR_line_MHz": 0.811}, "Pt1": {"Vzz_1e21_V_per_m2": null}, "Pt2": {"Vzz_1e21_V_per_m2": null}, "U": {"Vzz_1e21_V_per_m2": null}, "S1": {"Vzz_1e21_V_per_m2": -11.6, "asymmetry": 0.24, "isotope": "33S", "quadrupole_coupling_size_MHz": 19.5, "highest_NQR_line_MHz": 9.86}, "S2": {"Vzz_1e21_V_per_m2": -12.1, "asymmetry": 0.22, "isotope": "33S", "quadrupole_coupling_size_MHz": 20.4, "highest_NQR_line_MHz": 10.3}}}, "ground_state": {"method": "r²SCAN", "program": "dft", "energy_above_hull_meV_per_atom": 6, "magnetic_order": "ferromagnetic", "kind_of_order_is_decided_in_this_method": false}, "notes_on_the_results": {"notes": ["In 10²¹ V/m², Vzz comes out as +9.26 (asymmetry 0.67) at Pt1 and +9.04 (asymmetry 0.75) at Pt2. That isn't given as a value, since it's what is left of large parts that cancel, on which our codes have disagreed.", "In 10²¹ V/m², Vzz comes out as +6.03 (asymmetry 0.06) at U. That isn't given as a value, since the f shell may be partly filled, and this calculation can't be relied on for which of its orbitals are filled.", "The remaining notes are on the crystal's structure and ground state.", "The magnetic order is undecided, since the lowest states are too close to rank with confidence.", "The gap depends on the order: in r²SCAN and on the same k-points, another state, with opposed spins and no net moment, has a gap that is 0.20 eV wider."]}, "run_times": {"this_property": ["r²SCAN single point with electric field gradients (24 atoms, 72 k-points, spin-polarised): 1.9 min on 16 vCPUs (Intel Xeon)."]}}